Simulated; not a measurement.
{"formula": "Al2CS", "space_group": "P-4m2", "property": "point defect", "of": {"defect": "B on C's site"}, "method": {"name": "HSE06 supercell at one k-point, with the atoms held where r²SCAN left them after a search in PBEsol, and corrected for its size", "program": "VASP 6.6.1, with our DFT code for the band gap and the permittivities, and pydefect 0.10.1 for the correction"}, "notes": ["Charges from +3 to −1 were calculated, in a supercell of 64 atoms whose images lie 10.3 Å apart. There, at one mean-value k-point, away from Γ, VASP relaxed 14 defect structures with PBEsol, and then, with r²SCAN, the best at each charge that the defect held. A relaxation stops, often at its first step in the second functional, once it is predicted to gain under 4 meV more in the first or 8 meV in the second, and that gain is counted. One that runs out of steps may have up to 50 meV left. The size correction (after Kumagai and Oba) uses a static permittivity of 9.4 to 11.0 by axis.", "Each charge's spin was chosen at a k-point that splits degenerate levels, and in PBEsol unless another came close there, so a higher one may be the true one. Only the nearest neighbours are listed, so longer bonds may be left out."], "caution": "The crystal's structure or ground state is in some doubt; see the notes after the results.", "structure": {"cell": {"a": 3.443, "c": 5.131}, "sites": [["Al", "2g", 0, 0.5, 0.1885], ["C", "1a", 0, 0, 0], ["S", "1c", 0.5, 0.5, 0.5]], "relaxed_in": "r²SCAN", "starting_structure": "a calculated one from the Open Quantum Materials Database"}, "values": {"host_band_gap_eV": 1.19, "stable_charges": [1, 0], "transition_levels": [{"charges": "+1/0", "above_valence_band_eV": 0.46, "below_conduction_band_eV": 0.72}]}, "ground_state": {"method": "r²SCAN", "program": "our DFT code", "energy_above_hull_meV_per_atom": 48, "magnetic_order": "none"}, "notes_on_the_results": {"notes": ["VASP then ran HSE06 on four of the defect's structures and on the perfect cell, with the atoms held. Those are the states that were stable in r²SCAN or might become so, and the hybrid hasn't tested any other charge. The valence-band top is the perfect cell's highest level, moved by r²SCAN's step from its k-point to the true top, and the gap of 1.2 eV is HSE06's by our DFT code.", "As the Fermi level rises through the gap, the defect's charge goes from +1 to 0. (+1/0) lies 0.46 eV above the valence-band top and 0.72 eV below the conduction-band bottom. No negative state was found to be stable in the gap (though the crossing (0/−1) lies only 0.35 eV inside the conduction band).", "Counting from the valence-band top, the study from r²SCAN's energies, in the same gap, has (+1/0) at 0.62 eV.", "At a charge of 0, with one unpaired electron and 55% of the atoms' spin on one B, it has 4 Al at 2.09 Å, where C had 4 Al at 1.97 Å. At a charge of +1, with two unpaired electrons and 45% of the atoms' spin on one B, it has 4 Al at 2.12 to 2.18 Å, where C had 4 Al at 1.97 Å.", "The remaining notes are on the crystal's structure and ground state.", "The crystal lies 48 meV per atom above another structure of this formula, one from OQMD in space group I-42d.", "At its size, the gap in r²SCAN is typically 20 to 40% too narrow, by our tests, and can be under half the real one."], "on_the_method": {"known_error": "Only two deep acceptors' levels were checked, which were 0.06 and 0.13 eV deeper than measured."}}, "run_times": {"this_property": ["Our DFT code, r²SCAN single point (4 atoms, 150 k-points): 5 s on 4 vCPUs (Intel Xeon).", "Our DFT code, HSE06 single point with band energies (4 atoms, 256 k-points, bands at 1 k-point): 13 s on 16 vCPUs (Intel Xeon).", "Our DFT code, r²SCAN single point with band energies (4 atoms, 432 k-points, bands at 4 k-points): 8 s on 4 vCPUs (Intel Xeon).", "Our DFT code, r²SCAN DFPT Γ-point phonons, permittivity and Born charges with their ground state (4 atoms, 256 k-points, further k-points of its own for the field's response): 20 s on 4 vCPUs (AMD EPYC).", "pydefect, finite-size charge corrections, 19 runs: 1 to 3 s each on 4 vCPUs, summing to 41 s.", "Its runs, timed or not, include those on the perfect crystal, and the semilocal search for the defect's structures."]}}